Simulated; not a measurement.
{"formula": "SnO2", "space_group": "P4_2/mnm", "property": "point defect", "of": {"defect": "Si on Sn's site"}, "method": {"name": "HSE06 supercell at one k-point, with the atoms relaxed from where r²SCAN left them after a search in PBEsol, and corrected for its size, with r²SCAN's changes of energy in a larger supercell of 144 atoms", "program": "VASP 6.6.1, with our DFT code for the band gap and the permittivities, and pydefect 0.10.1 for the correction", "known_error": "This sort of defect wasn't checked systematically, but donors' levels deeper than 0.1 eV were 0.3 eV from measured ones on average, and anion vacancies' 0.5 eV; it binds localised holes less deeply than our study in r²SCAN, by up to 2 eV in the widest gaps; those tests had no larger supercell and no relaxation in the hybrid. This method failed a later check on impurities of many sorts, though it would have passed without the cases in Ge. It missed 11 of 52 measured levels, and we allowed at most a fifth. With each missed one put at a band edge, it was off by 17% of the gap on average, and a guess of mid-gap by 24%. That leaves out 54 more, which it hadn't settled or hadn't been run for. Of the 33 in hosts other than Ge it missed 2, and was off by 9%, against that guess's 24%."}, "notes": ["Charges from +2 to −2 were calculated, in a supercell of 72 atoms whose images lie 9.5 Å apart. There, at one mean-value k-point, away from Γ, VASP relaxed 20 defect structures with PBEsol, and then, with r²SCAN, the best at each charge that the defect held. A relaxation stops, often at its first step in the second functional, once it is predicted to gain under 4 meV more in the first or 8 meV in the second, and that gain is counted. One that runs out of steps may have up to 50 meV left. The size correction (after Kumagai and Oba) uses a static permittivity of 9.6 to 11.9 by axis.", "An electron that might trap itself beside it wasn't sought. This Si has no valence electron left to give once the defect's charge is 0, so at +2 the further holes are on the host's atoms. Only the nearest neighbours are listed, so longer bonds may be left out.", "The remaining notes are on the crystal's structure and ground state.", "The gap of an oxide of Zn, Cd, In or tetravalent Sn in r²SCAN is often half the real one."], "caution": "Some of these results are doubtful; see the notes after them.", "structure": {"cell": {"a": 4.76, "c": 3.201}, "sites": [["Sn", "2a", 0, 0, 0], ["O", "4f", 0.3059, 0.3059, 0]], "relaxed_in": "r²SCAN", "starting_structure": "a measured one from the Crystallography Open Database"}, "values": {"host_band_gap_eV": 2.84, "stable_charges": [2, 1, 0], "transition_levels": [{"charges": "+2/+1", "above_valence_band_eV": 0.15, "below_conduction_band_eV": 2.69}, {"charges": "+1/0", "above_valence_band_eV": 0.49, "below_conduction_band_eV": 2.35}], "capture_of_a_carrier": {"charge_before": 1, "captures": "electron", "zero_phonon_line_eV": 2.35, "relaxation_energy_eV": 1.27, "mean_phonon_energy_meV": 58, "huang_rhys_factor": 21.8, "classical_barrier_to_nonradiative_capture_eV": 0.23, "emission_peak_if_radiative_eV": 1.08, "emission_width_at_300_K_eV": 0.71}}, "ground_state": {"method": "r²SCAN", "program": "our DFT code", "energy_above_hull_meV_per_atom": 0, "magnetic_order": "none"}, "notes_on_the_results": {"notes": ["VASP then relaxed the perfect cell and four of the defect's structures in HSE06, on the same lattice. The perfect cell's atoms hardly moved. The valence-band top is the perfect cell's highest level, moved by r²SCAN's step from its k-point to the true top, and the gap of 2.8 eV is HSE06's by our DFT code. These values leave out spin–orbit coupling, which hardly changes the ground state's gap.", "With r²SCAN, VASP also relaxed the states that are stable or nearly so in a larger supercell, of 144 atoms whose images lie 13.5 Å apart, and corrected them likewise. That changed their energies by +0.08 eV at +2, −0.06 eV at +1 and −0.06 eV at 0. HSE06 wasn't run in that cell, and its energies at those charges are given the same changes.", "As the Fermi level rises through the gap, the defect's charge goes from +2 to +1, then 0. (+2/+1) lies 0.15 eV above the valence-band top and 2.69 eV below the conduction-band bottom. (+1/0) lies 0.49 eV above the valence-band top and 2.35 eV below the conduction-band bottom. No negative state was found to be stable in the gap.", "Counting from the valence-band top, the study from r²SCAN's energies, in the same gap, has (+1/0) at 0.73 eV. That study's energy at a charge of +1 isn't plain r²SCAN's, whose self-interaction tends to spread a carrier. The trapped hole's energy is taken from its orbital, as calculated in the same structure without that carrier.", "At a charge of 0, it has 6 O at 1.85 to 1.88 Å, where Sn had 6 O at 2.06 Å. At a charge of +1, with one unpaired electron and 77% of the atoms' spin on one O, it has 6 O at 1.77 to 1.98 Å, where Sn had 6 O at 2.06 Å. At a charge of +2, it has 6 O at 1.71 to 1.93 Å, where Sn had 6 O at 2.06 Å, and lies 0.3 Å off the site, and one O atom has moved 1.0 Å off its site, and two O have formed a bond of 1.50 Å.", "The defect's own relaxation in HSE06 gained 0.04 eV at +2, 0.03 eV at +1 and 0.00 eV at 0. With self-interaction taken out, the study in r²SCAN traps a hole 0.73 eV from the valence-band top, at a charge of +1. Methods can differ by half an eV or more on such a carrier, even on one structure.", "At a charge of +1 the defect can capture an electron from the conduction-band bottom, which frees 2.35 eV. The atoms then move, by 2.6 amu^½ Å in mass-weighted distance, and give 1.27 eV to phonons, so the emission peaks at 1.08 eV. Of that relaxation, 0.31 eV is the correction for the cell's size, mostly for the ions' polarisation beyond it. The motion and its forces are only those within the cell. By the forces that set off that motion, the phonons' mean energy is 58 meV, and so the Huang–Rhys factor is 22. That makes the band 0.64 eV wide at half its height in the cold, and 0.71 eV at 300 K. The two states' parabolas cross 0.23 eV up, which is the classical barrier to capture without light. Any error in HSE06's gap passes into these energies. Stiff modes rule the phonons' mean energy, so the Huang–Rhys factor is a lower bound. In our one test, HSE06 put the emission of C in GaN 0.6 eV too low.", "That near the valence-band top, and at so high a charge, (+2/+1) may not lie in the gap at all, given the error of the correction for the cell's size.", "In the study in r²SCAN, the last hole at a charge of +2 is bound hardly more deeply, if at all, than one that traps itself in the perfect crystal, which gains 0.19 eV with its self-interaction avoided. So it may belong or pass to the host, and that charge may not be stable. HSE06 often makes so wide a gap too narrow, by a few tenths of an eV or, in the widest, by over 2 eV, so levels may lie further from one edge or both than is given, and one just inside the true gap may be missed.", "The functionals r²SCAN, HSE06 and DD-RSH-CAM agree that this defect can turn positive (a donor level), but not on its charges: in r²SCAN it is stable at a charge of +1 and 0; in HSE06 and DD-RSH-CAM at +2, +1 and 0. A level counts here however deep it is, and needn't dope the crystal. Of the levels that can be compared, (+1/0) differs most: r²SCAN, HSE06 and DD-RSH-CAM put it 26%, 17% and 44% of the way up their gaps, and differ by 27% of the gap. These results aren't independent: each hybrid starts from r²SCAN's structures and spins and tries no other charge, and r²SCAN takes HSE06's band edges.", "Across a series of dopants on Sn's site in this crystal, r²SCAN, HSE06 and DD-RSH-CAM only partly agree on the trend of the levels that all three give as values. Among 12 dopants, 15 pairs of those levels have the same charges and lie at least 5% of the gap apart in some functional, and all three put 10 of these pairs in the same order. That leaves out any level that one of them doesn't settle, on which they may agree less. On whether a dopant can turn positive, negative, both or neither anywhere in the gap, they agree for 8 of the 12 whose stable charges all three give."]}, "run_times": {"this_property": ["Our DFT code, r²SCAN single point (6 atoms, 175 k-points): 2 s on 4 vCPUs (AMD EPYC).", "Our DFT code, HSE06 single point (6 atoms, 175 k-points): 9 s on 16 vCPUs (AMD EPYC).", "Our DFT code, r²SCAN single point with band energies (6 atoms, 250 k-points, bands at 4 k-points): 5 s on 4 vCPUs (AMD EPYC).", "Our DFT code, r²SCAN DFPT Γ-point phonons, permittivity and Born charges with their ground state (6 atoms, 192 k-points, further k-points of its own for the field's response): 4 s on one H100 GPU.", "pydefect, finite-size charge corrections, 29 runs: 1 to 4 s each on 4 vCPUs (AMD EPYC), summing to 62 s.", "Its runs, timed or not, include those on the perfect crystal, and the semilocal search for the defect's structures."]}}